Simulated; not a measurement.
{"formula": "V2O3F", "space_group": "Imma", "property": "dielectric response", "method": {"name": "r²SCAN+U (U = 1 eV on V) finite displacements for the vibrations and the Born charges, by forces and Berry phases, and HSE06 perturbation theory for the electronic permittivity, at 0 K, in its magnetic order", "program": "dft", "known_error": "In our tests of this method on magnetic insulators in which HSE06 gave a value, most of them with a U, the electronic permittivity was typically 5% from the measured one (12 crystals, whose mean errors reached 10%), and the static one typically 7% (15, many measured at room temperature, whose mean errors reached 21%)."}, "notes": ["Perturbation theory here doesn't take r²SCAN with spin, so the electronic permittivity is HSE06's, on the same structure.", "The indices and the reflectance, at normal incidence, hold well below the gap and above the vibrations, and the polarisability is by Clausius and Mossotti's relation. A single permittivity is a mean over directions, and the single index and the reflectance follow from the mean electronic permittivity. The principal indices are listed lowest first, and the birefringence is their spread.", "Tensors have x along a and y in the plane of a and b, and a Born tensor is that of the atom at its site's listed position, with a row for each direction of the field. An element's sites are numbered in the structure's order.", "The listed frequencies are harmonic, at Γ and transverse, with each degenerate set given once. Stability away from Γ wasn't calculated.", "The remaining notes are on the crystal's structure and ground state.", "In our tests on oxides, the gap in r²SCAN with a U missed measured ones by 0.5 eV on average, and was about as often too wide as too narrow.", "r²SCAN+U can choose the wrong magnetic order, or give one to a crystal that really has none."], "caution": "Some of these results are doubtful; see the notes after them.", "values": {"static_permittivity": 15.7, "electronic_permittivity": 5.56, "ionic_permittivity": 10.1, "refractive_index": 2.36, "principal_refractive_indices": [2.263, 2.374, 2.435], "birefringence": 0.172, "reflectance_below_the_gap": 0.164, "electronic_polarisability_Å3_per_formula_unit": 9.08, "static_permittivity_tensor": [[15.1, 0, 0], [0, 16.3, 0], [0, 0, 15.7]], "electronic_permittivity_tensor": [[5.63, 0, 0], [0, 5.93, 0], [0, 0, 5.12]], "born_charges_e": [{"site": "V1", "mean": 3.88, "tensor": [[2.81, 0, -0.67], [0, 5.04, 0], [-0.59, 0, 3.8]]}, {"site": "V2", "mean": 4.78, "tensor": [[5.72, 0, 0], [0, 3.41, 0], [0, 0, 5.19]]}, {"site": "O1", "mean": -2.63, "tensor": [[-1.9, 0, 0], [0, -1.03, 0], [0, 0, -4.97]]}, {"site": "O2", "mean": -2.37, "tensor": [[-2.58, 0, 0.47], [0, -3.46, 0], [0.42, 0, -1.09]]}, {"site": "F", "mean": -1.28, "tensor": [[-1.49, 0, 0], [0, -0.51, 0], [0, 0, -1.84]]}], "infrared_active_frequencies_cm-1": [158, 205, 240, 247, 284, 296, 309, 398, 427, 448, 463, 466, 492, 522, 527, 661], "permittivity_that_each_adds": [0.1, 0.26, 0.23, 0.03, 0.55, 1.41, 1.73, 0.63, 0.62, 0.04, 1.47, 0.44, 0.15, 1.37, 0.36, 0.74], "other_optical_frequencies_cm-1": [128, 168, 270, 274, 277, 282, 367, 372, 376, 424, 469, 481, 483, 513, 605, 655, 726], "highest_polar_longitudinal_frequency_cm-1": 866}, "structure": {"cell": {"a": 5.929, "b": 6.29, "c": 6.759}, "sites": [["V", "4c", 0.25, 0.25, 0.25], ["V", "4e", 0, 0.25, 0.7044], ["O", "4e", 0, 0.25, 0.4443], ["O", "8g", 0.25, 0.5566, 0.25], ["F", "4e", 0, 0.25, 0.0477]], "relaxed_in": "r²SCAN+U (U = 1 eV on V)", "starting_structure": "a calculated one from the Materials Project"}, "ground_state": {"method": "r²SCAN+U", "program": "dft", "energy_above_hull_meV_per_atom": 0, "magnetic_order": "ferromagnetic"}, "notes_on_the_results": {"notes": ["Of the 10.1 that the ions add to the mean permittivity, 1.73 comes from the vibration at 309 cm⁻¹ (kinetic energy 57% O and 42% V), 1.47 from that at 463 cm⁻¹ (73% O and 23% V) and 1.41 from that at 296 cm⁻¹ (72% O and 22% V). The lowest vibration that adds 0.1 or more is at 205 cm⁻¹ (84% V and 13% O), and adds 0.26. The polar vibrations' mean frequency, weighted by what each adds and taken over inverse squares, is 361 cm⁻¹. That leaves out those under 205 cm⁻¹, which together add only 0.10.", "The lowest optical vibration's kinetic energy is 51% O and 48% F, and the highest one's 96% O.", "Where the gap without exact exchange is narrow or closed, as it is here, HSE06's electronic permittivity can be far off.", "The structure's symmetry forbids piezoelectricity.", "For comparison, the crystal was relaxed again and calculated wholly in PBEsol, with a U of 2.4 eV on V. Its volume there is 2.4% larger. Its gap on the k-mesh is then 0.83 eV. That gives a mean electronic permittivity of 7.72 and a static one of 14.5, with the lowest vibration at 123 cm⁻¹. That relaxation, and any run in PBEsol with phonons or Berry phases, count in this record's times, but not in its values.", "The remaining notes are on the crystal's structure and ground state.", "The gap depends on the magnetic order: on the k-points of the final runs in r²SCAN+U, an order with opposed spins at +1.6 meV per V has a gap about 0.8 eV wider than the given order's."]}, "run_times": {"this_property": ["r²SCAN+U finite-difference Γ-point phonons with their ground state (12 atoms, 288 k-points, spin-polarised): 3.9 min on 16 vCPUs (AMD EPYC).", "r²SCAN+U single point with Berry-phase polarisation, 7 runs (12 atoms, 7×7×7 k-mesh, spin-polarised): 30 to 51 s each on 4 vCPUs (AMD EPYC), summing to 5.2 min.", "r²SCAN+U single point with Berry-phase polarisation, 8 runs (12 atoms, 7×7×7 k-mesh, spin-polarised): 22 to 43 s each on 16 vCPUs (AMD EPYC), summing to 4.5 min.", "HSE06 single point (12 atoms, 4×4×4 k-mesh, spin-polarised): 2.1 min on 16 vCPUs (AMD EPYC).", "HSE06 DFPT permittivity and Born charges with their ground state (12 atoms, 4×4×4 k-mesh, further k-points of its own for the field's response, spin-polarised): 2.2 min on 32 vCPUs (AMD EPYC).", "PBEsol+U single point, 6 runs (12 atoms, spin-polarised): from 6 s (45 k-points, light settings) to 24 s (360 k-points) on 4 vCPUs (AMD EPYC), summing to 74 s.", "PBEsol+U search for the lowest filling of the orbitals, 2 runs (12 atoms, 3×3×3 k-mesh, spin-polarised, light settings): 5 to 33 s each on 4 vCPUs (AMD EPYC).", "PBEsol+U relaxation (12 atoms, 192 k-points, spin-polarised, 8 steps): 16 s on 16 vCPUs (AMD EPYC).", "PBEsol+U single point with band energies (12 atoms, 288 k-points, bands at 176 k-points, spin-polarised): 13 s on 16 vCPUs (AMD EPYC).", "PBEsol+U single point with band energies (12 atoms, 288 k-points, bands at 4 k-points, spin-polarised): 14 s on 4 vCPUs (AMD EPYC).", "PBEsol+U DFPT Γ-point phonons, permittivity and Born charges with their ground state (12 atoms, 192 k-points, further k-points of its own for the field's response, spin-polarised): 55 s on 16 vCPUs (AMD EPYC).", "Together these used 4.8 vCPU-hours."]}}